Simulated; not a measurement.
{"formula": "BaMnRuO6", "space_group": "P312", "property": "refractive index and optical absorption", "method": {"name": "r²SCAN+U by independent particles, moved to HSE06's gap, without excitons, local fields, phonons or spin–orbit coupling", "program": "dft", "known_error": "We have no test on magnets, and in our tests on 54 other crystals with direct gaps over 1.2 eV, it missed the refractive index measured below the gap by 3% on average."}, "notes": ["The onsets share the error of HSE06's gap. In our tests on 44 magnetic insulators of 3d metals, HSE06 missed the measured gap, mostly an edge of absorption, by 0.7 eV on average, and was usually too wide.", "Coordinates of k are in the reciprocal axes of the conventional cell.", "The remaining notes are on the crystal's structure and ground state.", "r²SCAN+U can choose the wrong magnetic order, or give one to a crystal that really has none."], "caution": "Some of these results are doubtful; see the notes after them.", "structure": {"cell": {"a": 5.099, "c": 5.702}, "sites": [["Ba", "1a", 0, 0, 0], ["Mn", "1d", "1/3", "2/3", 0.5], ["Ru", "1f", "2/3", "1/3", 0.5], ["O", "6l", 0.0029, 0.3945, 0.6874]], "relaxed_in": "r²SCAN+U (U = 1.7 eV on Mn)", "starting_structure": "a calculated one from the Alexandria database"}, "values": {"refractive_index_at_long_wavelengths": 2.75, "electronic_permittivity": 7.54, "refractive_index_at_589_nm": 1.77, "refractive_index_at_589_nm_by_polarisation": {"across c": 1.58, "along c": 2.22}, "birefringence_at_long_wavelengths": 0.675, "birefringence_at_589_nm": 0.694, "abbe_number": null, "onset_of_direct_absorption_at_1_per_μm_eV": 1.36, "onset_above_band_gap_eV": 0.03, "onset_of_direct_absorption_at_10_per_μm_eV": 1.36, "direct_absorption_at_589_nm_per_μm": 11, "efficiency_of_an_ideal_solar_cell_0.5_μm_thick_by_direct_absorption_percent": 28.8}, "ground_state": {"method": "r²SCAN+U", "program": "dft", "energy_above_hull_meV_per_atom": 14, "magnetic_order": "ferrimagnetic", "kind_of_order_is_decided_in_this_method": false}, "notes_on_the_results": {"notes": ["Every transition is moved up by 1.19 eV, which makes the least direct gap 1.36 eV, as in HSE06. The band gap in HSE06 is 1.33 eV, and without phonons nothing is absorbed between the two.", "The transition across r²SCAN+U's least direct gap, at a point near k = (0.42, 0, 0), is weak: its Kane energy 2|p|²/m is 0.27 eV, as a mean over polarisations (0.40 across c and 0.01 along c). No transition at that point up to 3.0 eV higher has a mean Kane energy of 1 eV. But absorption is strong just above that gap, so the transition across the least direct gap doesn't describe the edge.", "Some polarisation reaches 1 per μm at 1.36 eV, and at 1.45 eV all of them do, a spread of 0.09 eV. By axis, it is first reached at 1.36 eV across c and 1.39 eV along c.", "Up to 8 eV, the mean ε₂, smoothed by 0.1 eV, has peaks of 8.9 at 1.7 eV, 6.9 at 3.4 eV and 7.1 at 7.6 eV.", "Light of 589 nm lies above the direct gap, so the index there is the real part of a complex one, which we haven't tested and which can change fast with the wavelength. The mean index rises by 0.7181 from 656 to 486 nm, for an Abbe number of 1.1, which doesn't count, since the crystal absorbs at or near those wavelengths.", "Sunlight (AM1.5G) offers 35.3 mA/cm² above the band gap of 1.33 eV, of which a film 500 nm thick on a mirror, with no reflection at its front, absorbs 30.4. With only the radiative loss of a perfect absorber with that gap, a film's efficiency would be 28.8%. That is as uncertain as the absorption near the edge.", "The shift exceeds the gap that it corrects, so the strength of the absorption near the edge is uncertain. Where that absorption is strong, the index is uncertain too, even at long wavelengths. In a magnet one shift for all transitions is crude, and those within an ion's own shell, which colour many such crystals, are missing. Its magnetic order, with its orbitals, has less symmetry than the given structure, and so adds to any difference between polarisations. Domains, or warmth, would average that part out.", "The order of its spins splits polarisations that the given structure makes alike, so the spread of the onsets is unsure, and the birefringence may owe something to that order.", "HSE06 can hold up moments and open a false gap in a compound of a 4d or 5d metal that is really a metal, as many ruthenates and molybdates are.", "The remaining notes are on the crystal's structure and ground state.", "The magnetic order is undecided, since the lowest states are too close to rank with confidence.", "A distortion to a lower symmetry strains the crystal by up to 1.8% and shifts atoms by up to 0.05 Å, which is averaged out in the structure that is given.", "The crystal has moments on Ru, which has no U, and in our tests on such compounds so narrow a gap in r²SCAN+U was typically a seventh of HSE06's.", "The ground state leaves out spin–orbit coupling, which is strong on Ru, and can change or remove the moments, and with them the order and any gap."]}, "run_times": {"this_property": ["HSE06 single point with band energies (9 atoms, 63 k-points, bands at 7 k-points, spin-polarised): 30 s on 16 vCPUs (AMD EPYC).", "r²SCAN+U single point with independent-particle optics (9 atoms, 300 k-points, 150-point k-mesh for the optics, 82 bands, k·p interpolation between the k-points, spin-polarised): 44 s on 16 vCPUs (AMD EPYC).", "r²SCAN+U single point with independent-particle optics (9 atoms, 300 k-points, 1 k-point for the optics, 27 empty bands, spin-polarised): 38 s on 16 vCPUs (AMD EPYC).", "Together these used 30 vCPU-minutes."]}}